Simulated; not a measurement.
{"formula": "BaAg5", "space_group": "P6/mmm", "property": "optical response and colour of a metal", "method": {"name": "r²SCAN", "program": "dft", "known_error": "In our tests on 21 metals, its reflectance near 633 nm missed the measured one by 4 percentage points in the median, but by 19 to 28 in copper, TiN and AuAl₂, and in an earlier test by 38 in VN."}, "notes": ["The spectrum is that of independent particles, without local fields or spin–orbit coupling. The free electrons' damping isn't calculated, but taken as 0.1 eV. The transitions between bands are smeared by 0.1 eV, and their lifetimes, which would smooth peaks and dips, are left out.", "A reflectance is a flat surface's at normal incidence, and the colour is that of its mirror reflection in daylight. They and ε are means over polarisations. The film is free-standing and has that mean ε, and the sunlight is AM1.5G. The sphere is far smaller than the wavelength, and a value for a range is a mean over photon energy.", "r²SCAN puts the filled d bands of Ag too high, so any transitions from them begin too low, in a true metal by some tenths of an eV.", "The lowest plasmon is taken as the first energy at which ε₁ rises through zero with an ε₂ under 2, or under 5 if that zero is sharp. The strongest peak of energy loss can lie far higher."], "values": {"unscreened_plasma_energy_of_free_electrons_eV": 5.17, "least_unscreened_plasma_energy_over_polarisations_eV": 3.94, "polarisation_of_plasmon_and_onset": "along c", "lowest_plasmon_eV": 3.36, "interband_onset_eV": null, "width_of_clear_window_above_plasmon_eV": 0.0, "reflectance_percent": {"450 nm": 62, "550 nm": 72, "633 nm": 74, "650 nm": 74}, "permittivity_at_633_nm": {"ε1": -11, "ε2": 8.2}, "interband_ε2": {"0.5 eV": 60, "0.75 eV": 40, "1 eV": 21, "1.25 eV": 15, "1.5 eV": 13, "2 eV": 7.4, "3 eV": 2.5, "5 eV": 4.9}, "plasmonic_quality_−ε1/ε2_at_633_nm": 1.3, "colour_CIELAB": {"L*": 88, "a*": -1, "b*": 7, "C*": 7}, "sunlight_absorbed_by_an_opaque_piece_percent": 27, "daylight_through_a_10_nm_film_percent": 48, "width_of_hyperbolic_range_eV": 0.0, "absorption_of_a_small_sphere_in_water_um2_per_um3": {"400 to 700 nm": 52, "700 to 1350 nm": 4.3}, "mean_interband_ε2_from_800_to_2500_nm": 27}, "structure": {"cell": {"a": 5.869, "c": 4.569}, "sites": [["Ba", "1a", 0, 0, 0], ["Ag", "2c", "1/3", "2/3", 0], ["Ag", "3g", 0.5, 0, 0.5]], "relaxed_in": "r²SCAN", "starting_structure": "a measured one from the Crystallography Open Database"}, "ground_state": {"method": "r²SCAN", "program": "dft", "energy_above_hull_meV_per_atom": 0, "magnetic_order": "none"}, "notes_on_the_results": {"notes": ["The free electrons' plasma energy is 5.17 eV (3.9 across c and 7.0 along c). The plasmon is given for light polarised along c, where the crystal conducts best. With the transitions between bands, the lowest plasmon lies at 3.36 eV, where that polarisation's ε₁ rises through zero and ε₂, with the free electrons' part, is 1.3. By axis, the lowest plasmons are: 7.79 eV (a zero at 3.56 eV is too damped) across c and 3.36 eV along c.", "Up to 8 eV, the mean ε₂ of the transitions between bands has a local peak of 5.0 at 4.8 eV. For light polarised along c, the ε₂ of the transitions between bands is already over 1 at 0.3 eV, the lowest energy that is looked at, so no onset is given. But it falls under 1 higher up. Counting only energies below 5 eV, it stays there longest from 2.90 eV, and that stretch ends at 3.26 eV. It is over 1 at the plasmon, so no clear window, in which it would stay under 1, opens there.", "At 633 nm, by axis, ε is −9.6 + 11i across c and −14 + 3.0i along c. Depending on the polarisation, it reflects 67% across c and 90% along c, a contrast of 23 points.", "Between 0.5 and 5 eV, a small sphere of it in water absorbs with its most prominent peak at 2.92 eV, where its cross-section for each volume is 137 μm² per μm³ and ε is −3.3 + 1.2i for the polarisation that absorbs most. The sphere's plasmon needs ε₁ near −3.5 and a small ε₂.", "From 7.29 eV to 7.79 eV, ε₁ is negative for one polarisation and positive for another, and that is the widest of several such stretches. But to count as hyperbolic it has to be larger in size than ε₂ in both, and no such range is 0.05 eV wide. Within that stretch it comes nearest at 7.60 eV, where ε is −0.24 + 1.8i across c and 0.19 + 1.4i along c."]}, "run_times": {"this_property": ["r²SCAN single point with independent-particle optics (6 atoms, 640 k-points, 44 empty bands): 15 min on 4 vCPUs (AMD EPYC)."]}}